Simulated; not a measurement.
{"series": "Ti(CH2)Cl3* → TiCl3* + CH2*, on the clean faces of conductors", "what_changes": "the face", "about": "These values are gathered from the members' own records, and the series may have further members that aren't given here. A pair of members is compared in the methods that have both. The methods disagree on it if two put it in opposite orders, each by more than any stated margin, and it's otherwise too close to tell if one is within that margin. Signs are counted likewise. A percentage is null where the mean size is within the margin. Agreement between methods doesn't show that they're right.", "quantities": [{"quantity": "the reaction's energy, in eV", "methods_and_checks": ["Plane-wave PAW DFT. rev-vdW-DF2 made the structures and vibrations, from starts that learned potentials proposed, and r²SCAN+rVV10, optB88-vdW and RPBE are single points on those structures. optB88-vdW is close kin to rev-vdW-DF2, so their agreement shows little, and RPBE has no dispersion, so it binds large fragments too weakly. A star marks what is adsorbed. Each fragment is alone in its cell on a clean face, where a film that grows is crowded and rough. Energies are electronic, with no zero-point energy unless they say so. Against 9 binding energies of H, O and small molecules on Ru, Rh and Ir, derived from measurements, the mean absolute error was 0.33 eV (29% of the mean size) in rev-vdW-DF2, 0.49 (43%) in r²SCAN+rVV10, 0.33 (29%) in optB88-vdW and 0.29 (25%) in RPBE. In rev-vdW-DF2, all of them were too strong. RPBE's error is mostly that of NH₃ and two alkanes, which it binds too weakly or not at all. In rev-vdW-DF2, 7 differences between them of over 0.2 eV (0.61 on average) were 25% off, and 100% had the right sign. So rev-vdW-DF2 missed our pass mark (0.2 eV and 25%, with differences under 50% off and 85% right in sign). Trends between faces are barely tested. No measured case had a halogen, a precursor or a large ligand, or was on Mo or a compound. In all 26 whole reactions that were checked against tabulated enthalpies (of metal halides, carbonyls and RuO₄), all four methods put the way from the gaseous precursor to the film too far uphill, by a mean 1.6 to 1.9 eV a molecule (47% to 57% of the mean size). Their spread doesn't show this error, and how it's shared among the steps is unknown."], "members": [{"member": "Al₃Ti(110)", "note": "TiCl3* has a moment in r²SCAN+rVV10 that differs from rev-vdW-DF2's by over 2 μB, so that energy may include the slab's own magnetism.", "rev-vdW-DF2": 0.08, "r²SCAN+rVV10": 0.0, "optB88-vdW": 0.07, "RPBE": 0.06}, {"member": "C49-TiSi₂(021)", "note": "TiCl3* moves an atom of the slab by 1.33 Å, so it doesn't simply lie on the face as that was cut.", "rev-vdW-DF2": -0.36, "r²SCAN+rVV10": -0.44, "optB88-vdW": -0.41, "RPBE": -0.02}, {"member": "C54-TiSi₂(111)", "rev-vdW-DF2": -0.11, "r²SCAN+rVV10": -0.03, "optB88-vdW": -0.09, "RPBE": -0.13}, {"member": "C54-TiSi₂(131)", "rev-vdW-DF2": -0.56, "r²SCAN+rVV10": -0.63, "optB88-vdW": -0.64, "RPBE": -0.88}, {"member": "TiN(100)", "rev-vdW-DF2": 1.49, "r²SCAN+rVV10": 1.67, "optB88-vdW": 1.58, "RPBE": 1.53}, {"member": "Ti₅Si₃(0001)", "note": "Ti(CH2)Cl3* has no spin in r²SCAN+rVV10, which would make the slab a stronger magnet. Its energy includes rev-vdW-DF2's change with spin less the clean slab's, of -0.02 eV. Ti(CH2)Cl3* had the program's warning on its electronic state: unconfirmed state. TiCl3* has no spin in r²SCAN+rVV10, which would make the slab a stronger magnet. Its energy includes rev-vdW-DF2's change with spin less the clean slab's, of -0.03 eV. TiCl3* had the program's warning on its electronic state: changed order, unconfirmed state. CH2* has no spin in r²SCAN+rVV10, which would make the slab a stronger magnet. Its energy includes rev-vdW-DF2's change with spin less the clean slab's, of -0.01 eV. CH2* had the program's warning on its electronic state: unconfirmed state.", "rev-vdW-DF2": -1.33, "r²SCAN+rVV10": -1.39, "optB88-vdW": -1.25, "RPBE": -1.37}, {"member": "γ-TiAl(110)", "note": "TiCl3* has a moment, but r²SCAN+rVV10 would make the whole slab a magnet. So that method ran without spin, and its energy includes rev-vdW-DF2's change with spin, of -0.01 eV. TiCl3* has a moment in RPBE that differs from rev-vdW-DF2's by over 2 μB, so that energy may include the slab's own magnetism.", "rev-vdW-DF2": -0.27, "r²SCAN+rVV10": -0.26, "optB88-vdW": -0.24, "RPBE": -0.33}]}, {"quantity": "the barrier, as the rise from the reactants to the highest of them, the top and the products, in eV"}]}